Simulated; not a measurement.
{"formula": "BiHfSe", "space_group": "P3m1", "property": "optical response and colour of a metal", "method": {"name": "r²SCAN+rVV10", "program": "dft", "known_error": "In our tests on 21 metals, its reflectance near 633 nm missed the measured one by 4 percentage points in the median, but by 19 to 28 in copper, TiN and AuAl₂, and in an earlier test by 38 in VN."}, "notes": ["The spectrum is that of independent particles, without local fields or spin–orbit coupling. The free electrons' damping isn't calculated, but taken as 0.1 eV. The transitions between bands are smeared by 0.1 eV, and their lifetimes, which would smooth peaks and dips, are left out.", "A reflectance is a flat surface's at normal incidence, and the colour is that of its mirror reflection in daylight. They and ε are means over polarisations. The film is free-standing and has that mean ε, and the sunlight is AM1.5G. The sphere is far smaller than the wavelength, and a value for a range is a mean over photon energy.", "Local fields would change ε most for light polarised perpendicular to its layers.", "The lowest plasmon is taken as the first energy at which ε₁ rises through zero with an ε₂ under 2, or under 5 if that zero is sharp. The strongest peak of energy loss can lie far higher. Over 8 eV ε₁ often grazes zero, so the plasmon can be many eV wide, and another zero could have counted. Its energy hasn't been tested against measurement."], "values": {"unscreened_plasma_energy_of_free_electrons_eV": 3.93, "least_unscreened_plasma_energy_over_polarisations_eV": 0.82, "polarisation_of_plasmon_and_onset": "across c", "lowest_plasmon_eV": 17.13, "interband_onset_eV": 0.72, "reflectance_percent": {"450 nm": 39, "550 nm": 51, "633 nm": 53, "650 nm": 54}, "permittivity_at_633_nm": {"ε1": 0.26, "ε2": 13}, "interband_ε2": {"0.5 eV": 0.0, "0.75 eV": 1.3, "1 eV": 23, "1.25 eV": 45, "1.5 eV": 20, "2 eV": 13, "3 eV": 8.7, "5 eV": 6.3}, "colour_CIELAB": {"L*": 76, "a*": -1, "b*": 10, "C*": 10}, "sunlight_absorbed_by_an_opaque_piece_percent": 47, "daylight_through_a_10_nm_film_percent": 34, "width_of_hyperbolic_range_eV": 0.39, "absorption_of_a_small_sphere_in_water_um2_per_um3": {"400 to 700 nm": 20, "700 to 1350 nm": 3.8}, "mean_interband_ε2_from_800_to_2500_nm": 20}, "structure": {"cell": {"a": 3.615, "c": 7.127}, "sites": [["Bi", "1a", 0, 0, 0], ["Hf", "1b", "1/3", "2/3", 0.3225], ["Se", "1c", "2/3", "1/3", 0.5423]], "relaxed_in": "r²SCAN+rVV10", "starting_structure": "a calculated one from the Alexandria database"}, "ground_state": {"method": "r²SCAN+rVV10", "program": "dft", "energy_above_hull_meV_per_atom": 97, "magnetic_order": "none"}, "notes_on_the_results": {"notes": ["The free electrons' plasma energy is 3.93 eV (4.8 across c and 0.8 along c). The plasmon is given for light polarised across c, where the crystal conducts best. That polarisation's ε₁ first rises through zero at 0.74 eV, but with an ε₂ of 7.2 that is too damped to count as a plasmon. The lowest zero that is sharp, or has little loss, is the plasmon at 17.13 eV.", "Up to 8 eV, the mean ε₂ of the transitions between bands has local peaks of 49 at 1.2 eV, 9.9 at 3.8 eV and 10 at 6.0 eV. For light polarised across c, the ε₂ of the transitions between bands first reaches 1 at 0.72 eV. A clear window, in which it stays under 1 just above the plasmon, is looked for only where the plasmon lies under 5 eV.", "At 633 nm, by axis, ε is −6.4 + 13i across c and 14 + 12i along c. Depending on the polarisation, it reflects 59% across c and 41% along c, a contrast of 18 points.", "Between 0.5 and 5 eV, a small sphere of it in water absorbs with its most prominent peak at 4.15 eV, where its cross-section for each volume is 55 μm² per μm³ and ε is −0.90 + 5.5i for the polarisation that absorbs most. The sphere's plasmon needs ε₁ near −3.5 and a small ε₂.", "From 0.3 eV, the lowest energy that is looked at, to 0.69 eV the crystal is hyperbolic: ε₁ is negative for one polarisation and positive for another, and in both larger in size than ε₂. The loss matters least at 0.47 eV, where ε is −69 + 21i across c and 14 + 0.63i along c. Its upper end is set by the negative ε₁, and just beyond it ε is −7.2 + 7.2i across c."]}, "run_times": {"this_property": ["r²SCAN+rVV10 single point with independent-particle optics (3 atoms, 864 k-points, 57 bands, k·p interpolation between the k-points): 37 s on 4 vCPUs (AMD EPYC)."]}}